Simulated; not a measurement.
{"formula": "Ca2HfO4", "space_group": "Pbam", "property": "shifts of the vibrations at Γ with pressure", "method": {"name": "harmonic modes at Γ, from force constants by perturbation theory in r²SCAN, in cells with 2% less and more volume, with the shape and atoms relaxed", "program": "The DFT code, with our own scripts for the modes and their slopes", "known_error": "In our tests on 14 insulators without moments, half of 62 measured slopes, all under 10 cm⁻¹ per GPa, were met within 0.4, and nine in ten within 1.1."}, "notes": ["A Grüneisen parameter is −d ln ν/d ln V, and a slope is that times the frequency over the bulk modulus, both at zero pressure and 0 K.", "In our tests, two codes' Grüneisen parameters differed by up to 0.15 for lines above 170 cm⁻¹, and mostly by up to 0.4 for those from 90 to 150, and none under 90 was compared. For a line near 90 cm⁻¹ that pressure softens fast, they were −5.9 and −4.4.", "Polar modes are taken at their transverse frequencies.", "The values leave out spin–orbit coupling.", "The remaining notes are on the crystal's structure and ground state.", "The gap in r²SCAN is typically 20 to 30% too narrow, by our tests."], "caution": "The crystal's structure or ground state is in some doubt; see the notes after the results.", "values": {"highest_mode_slope_cm-1_per_GPa": 4.0, "highest_mode_gruneisen_parameter": 0.81, "least_gruneisen_parameter_of_modes_from_50_cm-1": 0.6, "modes": [{"frequency_cm-1": 77, "symmetry": "Au", "allowed_in": "neither Raman nor infrared", "gruneisen_parameter": 1.9, "slope_cm-1_per_GPa": 1.1, "kinetic_energy_and_motion": "Hf 96%"}, {"frequency_cm-1": 90, "symmetry": "B2u", "allowed_in": "infrared", "gruneisen_parameter": 1.1, "slope_cm-1_per_GPa": 0.7, "kinetic_energy_and_motion": "Hf 75%, O 18%"}, {"frequency_cm-1": 120, "symmetry": "B3u", "allowed_in": "infrared", "gruneisen_parameter": 1.5, "slope_cm-1_per_GPa": 1.3, "kinetic_energy_and_motion": "Hf 85%"}, {"frequency_cm-1": 126, "symmetry": "B1u", "allowed_in": "infrared", "gruneisen_parameter": 2.2, "slope_cm-1_per_GPa": 2.0, "kinetic_energy_and_motion": "Hf 43%, Ca 41%, O 16%"}, {"frequency_cm-1": 146, "symmetry": "Ag", "allowed_in": "Raman", "gruneisen_parameter": 3.5, "slope_cm-1_per_GPa": 3.8, "kinetic_energy_and_motion": "Ca 60%, O 40%"}, {"frequency_cm-1": 147, "symmetry": "B2g", "allowed_in": "Raman", "gruneisen_parameter": 0.6, "slope_cm-1_per_GPa": 0.6, "kinetic_energy_and_motion": "Ca 85%, O 15%"}, {"frequency_cm-1": 159, "symmetry": "B3u", "allowed_in": "infrared", "gruneisen_parameter": 2.0, "slope_cm-1_per_GPa": 2.4, "kinetic_energy_and_motion": "Ca 78%"}, {"frequency_cm-1": 186, "symmetry": "B3g", "allowed_in": "Raman", "gruneisen_parameter": 2.49, "slope_cm-1_per_GPa": 3.4, "kinetic_energy_and_motion": "Ca 100%"}, {"frequency_cm-1": 187, "symmetry": "Au", "allowed_in": "neither Raman nor infrared", "gruneisen_parameter": 2.63, "slope_cm-1_per_GPa": 3.7, "kinetic_energy_and_motion": "Ca 98%"}, {"frequency_cm-1": 205, "symmetry": "B2u", "allowed_in": "infrared", "gruneisen_parameter": 2.76, "slope_cm-1_per_GPa": 4.2, "kinetic_energy_and_motion": "Ca 65%, Hf 22%"}, {"frequency_cm-1": 207, "symmetry": "Ag", "allowed_in": "Raman", "gruneisen_parameter": 2.64, "slope_cm-1_per_GPa": 4.1, "kinetic_energy_and_motion": "Ca 80%, O 20%"}, {"frequency_cm-1": 233, "symmetry": "B1g", "allowed_in": "Raman", "gruneisen_parameter": 1.42, "slope_cm-1_per_GPa": 2.5, "kinetic_energy_and_motion": "Ca 70%, O 30%"}, {"frequency_cm-1": 235, "symmetry": "B3u", "allowed_in": "infrared", "gruneisen_parameter": 1.58, "slope_cm-1_per_GPa": 2.8, "kinetic_energy_and_motion": "Ca 68%, Hf 19%"}, {"frequency_cm-1": 271, "symmetry": "B2u", "allowed_in": "infrared", "gruneisen_parameter": 1.44, "slope_cm-1_per_GPa": 2.9, "kinetic_energy_and_motion": "O 53%, Ca 27%, Hf 20%"}, {"frequency_cm-1": 279, "symmetry": "Au", "allowed_in": "neither Raman nor infrared", "gruneisen_parameter": 2.45, "slope_cm-1_per_GPa": 5.1, "kinetic_energy_and_motion": "O 95%; stretches Hf–O"}, {"frequency_cm-1": 282, "symmetry": "B1g", "allowed_in": "Raman", "gruneisen_parameter": 2.2, "slope_cm-1_per_GPa": 4.6, "kinetic_energy_and_motion": "O 70%, Ca 30%"}, {"frequency_cm-1": 284, "symmetry": "Ag", "allowed_in": "Raman", "gruneisen_parameter": 1.9, "slope_cm-1_per_GPa": 4.0, "kinetic_energy_and_motion": "Ca 51%, O 49%"}, {"frequency_cm-1": 291, "symmetry": "B1u", "allowed_in": "infrared", "gruneisen_parameter": 2.13, "slope_cm-1_per_GPa": 4.6, "kinetic_energy_and_motion": "O 74%, Ca 24%; stretches Hf–O"}, {"frequency_cm-1": 325, "symmetry": "B3u", "allowed_in": "infrared", "gruneisen_parameter": 1.97, "slope_cm-1_per_GPa": 4.7, "kinetic_energy_and_motion": "O 81%, Ca 19%"}, {"frequency_cm-1": 339, "symmetry": "B1g", "allowed_in": "Raman", "gruneisen_parameter": 1.22, "slope_cm-1_per_GPa": 3.1, "kinetic_energy_and_motion": "Ca 91%"}, {"frequency_cm-1": 350, "symmetry": "B3u", "allowed_in": "infrared", "gruneisen_parameter": 1.16, "slope_cm-1_per_GPa": 3.0, "kinetic_energy_and_motion": "O 79%, Hf 21%"}, {"frequency_cm-1": 360, "symmetry": "B3g", "allowed_in": "Raman", "gruneisen_parameter": 1.63, "slope_cm-1_per_GPa": 4.4, "kinetic_energy_and_motion": "O 100%"}, {"frequency_cm-1": 367, "symmetry": "Au", "allowed_in": "neither Raman nor infrared", "gruneisen_parameter": 1.49, "slope_cm-1_per_GPa": 4.1, "kinetic_energy_and_motion": "O 100%"}, {"frequency_cm-1": 371, "symmetry": "B2u", "allowed_in": "infrared", "gruneisen_parameter": 1.51, "slope_cm-1_per_GPa": 4.2, "kinetic_energy_and_motion": "Ca 58%, O 31%"}, {"frequency_cm-1": 382, "symmetry": "B2g", "allowed_in": "Raman", "gruneisen_parameter": 1.95, "slope_cm-1_per_GPa": 5.5, "kinetic_energy_and_motion": "O 85%, Ca 15%"}, {"frequency_cm-1": 387, "symmetry": "B1u", "allowed_in": "infrared", "gruneisen_parameter": 1.78, "slope_cm-1_per_GPa": 5.1, "kinetic_energy_and_motion": "O 90%"}, {"frequency_cm-1": 387, "symmetry": "Ag", "allowed_in": "Raman", "gruneisen_parameter": 1.09, "slope_cm-1_per_GPa": 3.1, "kinetic_energy_and_motion": "O 91%"}, {"frequency_cm-1": 391, "symmetry": "B2u", "allowed_in": "infrared", "gruneisen_parameter": 1.36, "slope_cm-1_per_GPa": 4.0, "kinetic_energy_and_motion": "O 74%; stretches Hf–O"}, {"frequency_cm-1": 423, "symmetry": "B2g", "allowed_in": "Raman", "gruneisen_parameter": 1.26, "slope_cm-1_per_GPa": 4.0, "kinetic_energy_and_motion": "O 100%; stretches Hf–O"}, {"frequency_cm-1": 426, "symmetry": "B3u", "allowed_in": "infrared", "gruneisen_parameter": 1.37, "slope_cm-1_per_GPa": 4.3, "kinetic_energy_and_motion": "O 94%; stretches Hf–O"}, {"frequency_cm-1": 427, "symmetry": "B3g", "allowed_in": "Raman", "gruneisen_parameter": 1.29, "slope_cm-1_per_GPa": 4.1, "kinetic_energy_and_motion": "O 100%; stretches Hf–O"}, {"frequency_cm-1": 464, "symmetry": "B2u", "allowed_in": "infrared", "gruneisen_parameter": 1.25, "slope_cm-1_per_GPa": 4.3, "kinetic_energy_and_motion": "O 96%"}, {"frequency_cm-1": 487, "symmetry": "B1g", "allowed_in": "Raman", "gruneisen_parameter": 1.15, "slope_cm-1_per_GPa": 4.2, "kinetic_energy_and_motion": "O 98%"}, {"frequency_cm-1": 502, "symmetry": "B2u", "allowed_in": "infrared", "gruneisen_parameter": 1.08, "slope_cm-1_per_GPa": 4.0, "kinetic_energy_and_motion": "O 96%; stretches Hf–O"}, {"frequency_cm-1": 513, "symmetry": "Ag", "allowed_in": "Raman", "gruneisen_parameter": 1.04, "slope_cm-1_per_GPa": 4.0, "kinetic_energy_and_motion": "O 100%; stretches Hf–O"}, {"frequency_cm-1": 574, "symmetry": "B1g", "allowed_in": "Raman", "gruneisen_parameter": 0.96, "slope_cm-1_per_GPa": 4.1, "kinetic_energy_and_motion": "O 98%; stretches Hf–O"}, {"frequency_cm-1": 583, "symmetry": "B3u", "allowed_in": "infrared", "gruneisen_parameter": 0.91, "slope_cm-1_per_GPa": 4.0, "kinetic_energy_and_motion": "O 87%; stretches Hf–O"}, {"frequency_cm-1": 643, "symmetry": "Ag", "allowed_in": "Raman", "gruneisen_parameter": 0.87, "slope_cm-1_per_GPa": 4.2, "kinetic_energy_and_motion": "O 100%; stretches Hf–O"}, {"frequency_cm-1": 665, "symmetry": "B1g", "allowed_in": "Raman", "gruneisen_parameter": 0.81, "slope_cm-1_per_GPa": 4.0, "kinetic_energy_and_motion": "O 95%; stretches Hf–O"}], "bulk_modulus_GPa": 135, "percent_change_of_axes_for_1_percent_of_volume": {"a": 0.29, "b": 0.47, "c": 0.25}}, "structure": {"cell": {"a": 5.709, "b": 9.847, "c": 3.263}, "sites": [["Ca", "4g", 0.0668, 0.3195, 0], ["Hf", "2b", 0, 0, 0.5], ["O", "4g", 0.2278, 0.0444, 0], ["O", "4h", 0.1378, 0.8065, 0.5]], "relaxed_in": "r²SCAN", "starting_structure": "a calculated one from the Materials Project"}, "ground_state": {"method": "r²SCAN", "program": "dft", "energy_above_hull_meV_per_atom": 3, "magnetic_order": "none"}, "notes_on_the_results": {"notes": ["A separate calculation of its harmonic spectrum, by frozen waves, found no imaginary mode at its own wavevectors.", "The remaining notes are on the crystal's structure and ground state.", "Learned potentials relaxed some other structures of this formula and put them higher, and DFT didn't calculate them, so one may still be lower."]}, "run_times": {"this_property": ["r²SCAN relaxation in a fixed cell, 6 runs (14 atoms, 210 k-points): from 10 s (1 step) to 24 s (4 steps) on 16 vCPUs (AMD EPYC), summing to 98 s.", "r²SCAN DFPT Γ-point phonons with their ground state, 3 runs (14 atoms, 60 k-points): 17 to 28 s each on 16 vCPUs (AMD EPYC), summing to 67 s.", "Together these used 44 vCPU-minutes."]}}